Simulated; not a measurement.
{"formula": "Cs3K3Te4Se2", "space_group": "P-62m", "property": "electric field gradients and quadrupole couplings", "method": {"name": "r²SCAN+rVV10", "program": "dft", "known_error": "In our tests on 74 crystals, 83 quadrupole couplings of various elements lay typically 10% from the measured ones, and within 25% four times in five, though small ones can be far off."}, "notes": ["The gradients are for atoms at rest. Vzz is the tensor's principal value of largest size. A coupling is the size of eQVzz/h, for the isotope's tabulated quadrupole moment Q (Stone, IAEA, INDC(NDS)-0833, 2021).", "Spin–orbit coupling is left out, which can move the gradients at and beside Te. In our tests it moved some heavy elements' by next to nothing, and Bi's in Bi₂Se₃ by over half.", "The remaining notes are on the crystal's structure and ground state.", "Without spin–orbit coupling, a narrow gap in r²SCAN+rVV10 of a compound of Sb, Te, Hg or Tl can be too wide as well as too narrow.", "With spin–orbit coupling a gap in r²SCAN+rVV10 is usually too narrow, so it needn't be nearer the real one than the gap without."], "structure": {"cell": {"a": 9.761, "c": 6.493}, "sites": [["Cs", "3f", 0.2974, 0, 0], ["K", "3g", 0.6672, 0, 0.5], ["Te", "4h", "1/3", "2/3", 0.2179], ["Se", "2e", 0, 0, 0.3163]], "relaxed_in": "r²SCAN+rVV10", "starting_structure": "a calculated one from the Open Quantum Materials Database"}, "values": {"sites": {"Cs": {"Vzz_1e21_V_per_m2": 1.5, "asymmetry": 0.5, "isotope": "133Cs", "quadrupole_coupling_size_MHz": 0.124, "highest_NQR_line_MHz": 0.026}, "K": {"Vzz_1e21_V_per_m2": -0.44, "asymmetry": 0.21, "Vzz_axis": "at right angles to c", "isotope": "39K", "quadrupole_coupling_size_MHz": 0.635, "highest_NQR_line_MHz": 0.32}, "Te": {"Vzz_1e21_V_per_m2": 87.6, "asymmetry": 0.0}, "Se": {"Vzz_1e21_V_per_m2": 60.7, "asymmetry": 0.0}}}, "ground_state": {"method": "r²SCAN+rVV10", "program": "dft", "energy_above_hull_meV_per_atom": 68, "magnetic_order": "none"}, "run_times": {"this_property": ["r²SCAN+rVV10 single point with electric field gradients (12 atoms, 96 k-points): 45 s on 4 vCPUs (Intel Xeon)."]}}